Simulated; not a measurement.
{"formula": "CuP2O6", "space_group": "C2/c", "property": "vacancy", "of": {"defect": "Cu vacancy", "site": ["Cu", "4e", 0, 0.5544, 0.25], "charge": 0}, "method": {"name": "r²SCAN supercell, relaxed in a fixed cell", "program": "dft", "known_error": "In 25 pure metals the vacancy's energy was 0.3 eV from the measured one on average and up to 1.1 eV off, and five vacancies other than O's in compounds with a gap were 0.2 to 1.1 eV too low; no alloy or metallic compound was checked, and of magnetic compounds only two oxides, whose O vacancies were 0.3 and 0.9 eV too high."}, "notes": ["It is in an antiferromagnetic supercell of 108 atoms that repeats every 9.5 Å.", "In the compound the chemical potential of Cu is at most its element's, and wherever it is lower, the vacancy costs less by as much.", "Only the neutral defect was calculated, though in a crystal with a gap a charged one may cost less.", "An element's sites are numbered in the order in which the structure lists them.", "The remaining notes are on the crystal's structure and ground state.", "r²SCAN can choose the wrong magnetic order, or give one to a crystal that really has none."], "caution": "Some of these results are doubtful; see the notes after them.", "structure": {"cell": {"a": 12.777, "b": 8.054, "c": 9.526, "beta": 118.61}, "sites": [["Cu", "4c", 0.25, 0.25, 0], ["Cu", "4e", 0, 0.5544, 0.25], ["P", "8f", 0.0113, 0.2432, 0.4769], ["P", "8f", 0.1865, 0.0052, 0.1959], ["O", "8f", 0.0364, 0.2674, 0.9078], ["O", "8f", 0.0451, 0.3882, 0.4127], ["O", "8f", 0.0823, 0.1329, 0.1685], ["O", "8f", 0.125, 0.1245, 0.5528], ["O", "8f", 0.2196, 0.4078, 0.8284], ["O", "8f", 0.2263, 0.0705, 0.8542]], "relaxed_in": "r²SCAN", "starting_structure": "a measured one from the Crystallography Open Database"}, "values": {"formation_energy_with_its_atom_put_in_its_element_eV": 4.85, "the_same_with_no_atom_moved_eV": 5.79, "element_as": "fcc Cu (space group Fm-3m)", "change_of_net_moment_muB": 0.9}, "ground_state": {"method": "r²SCAN", "program": "dft", "energy_above_hull_meV_per_atom": 0, "magnetic_order": "antiferromagnetic", "kind_of_order_is_decided_in_this_method": false}, "notes_on_the_results": {"notes": ["Of the sites that DFT relaxed, the cheapest is Cu2.", "Relaxing moves the nearest atoms: 4 O by 0.02 to 0.26 Å outwards. The distances that shorten by 0.4 Å or more, to under 3.6 Å, are 2 Cu–O from 2.44 to 2.01 Å.", "The crystal's gap in r²SCAN is 1.70 eV, and the vacancy leaves 2.0 empty states in it, about 0.9 eV above the valence band, and 2.0 holes in the valence band or near it. Further empty levels lie down to about 0.3 eV under the conduction band. Electrons or holes crowd the band of so small a cell, and an estimate of that, 0.12 eV, has been taken off the energy. Even so, the vacancy's energy can lie 0.5 eV from a lone one's.", "Many real oxides, nitrides and halides trap a hole on one or two anions beside a cation's vacancy, and a functional without exact exchange tends to spread it. So such a vacancy's empty levels may lie much deeper in the gap, and nothing here shows that it is a shallow acceptor.", "A learned potential (PET-OMat) gave DFT its first guesses. It also pushed the atoms around this vacancy to look for other minima, and the lowest that it reached in that way led DFT to the same energy as another starting structure. From the undistorted crystal, DFT reached the same energy. Eight further starting structures for DFT had a new bond between two of the vacancy's anions. Those gave no clearly lower form. Also relaxed: Cu1, 0.01 eV higher (its largest move is O's 0.66 Å and its shortest new contact is Cu–O at 2.09 Å).", "The remaining notes are on the crystal's structure and ground state.", "The magnetic order is undecided, since the lowest states are too close to rank with confidence.", "The gap depends on the order: in r²SCAN and on the same k-points, another state, with a net moment of 0.5 μB per formula unit, has a gap that is 0.06 eV narrower.", "Without a U, the gap in r²SCAN of a compound with moments on an open d shell can be several times too narrow."]}, "run_times": {"this_property": ["The learned potential PET-OMat, relaxations of a supercell with a vacancy (107 atoms, 2 defect positions): 6.7 min on 16 vCPUs (AMD EPYC).", "r²SCAN relaxation in a fixed cell, 14 runs (6 k-points, spin-polarised): from 86 s (108 atoms, 8 steps) to 4.4 min (107 atoms, 17 steps) on 16 vCPUs (AMD EPYC), summing to 43 min.", "r²SCAN single point, 20 runs (spin-polarised): from 21 s (36 atoms, 18 k-points) to 2.4 min (107 atoms, 16 k-points) on 16 vCPUs (AMD EPYC), summing to 22 min.", "Together these used 19 vCPU-hours.", "Its runs, timed or not, include those on the perfect crystal, but not any shared ones behind its element's energy."]}}